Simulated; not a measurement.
{"formula": "K2AlF5·H2O", "space_group": "Cmcm", "property": "point defect", "of": {"defect": "K vacancy"}, "method": {"name": "r²SCAN supercell at one k-point, searched from several starting structures in PBEsol, corrected for its size, and set against HSE06's band edges", "program": "VASP 6.6.1, with our DFT code for the band edges and the permittivity, and pydefect 0.10.1 for the correction"}, "notes": ["Charges from +1 to −1 were calculated, in a supercell of 88 atoms whose images lie 11.0 Å apart. There, at one mean-value k-point, away from Γ, VASP relaxed six defect structures with PBEsol, and then, with r²SCAN, the best at each charge that the defect held. A relaxation stops, often at its first step in the second functional, once it is predicted to gain under 4 meV more in the first or 8 meV in the second, and that gain is counted. One that runs out of steps may have up to 50 meV left. The size correction (after Kumagai and Oba) uses a static permittivity of 5.5 to 6.1 by axis.", "The remaining notes are on the crystal's structure and ground state.", "The gap in r²SCAN is typically 20 to 30% too narrow, by our tests."], "caution": "Some of these results are doubtful; see the notes after them.", "values": {"stable_charges": null, "transition_levels": null, "formation_energy_with_fermi_level_at_valence_band_top_eV": null, "formation_energy_with_fermi_level_in_mid_gap_eV": null}, "structure": {"cell": {"a": 9.045, "b": 7.992, "c": 7.489}, "sites": [["K", "8g", 0.2161, 0.2809, 0.25], ["Al", "4a", 0, 0, 0], ["O", "4c", 0, 0.5315, 0.25], ["H", "8f", 0, 0.3938, 0.6474], ["F", "4c", 0, 0.0016, 0.25], ["F", "8e", 0.1967, 0, 0], ["F", "8f", 0, 0.2238, 0.5]], "relaxed_in": "r²SCAN", "starting_structure": "a measured one from the Crystallography Open Database"}, "ground_state": {"method": "r²SCAN", "program": "our DFT code", "energy_above_hull_meV_per_atom": 0, "magnetic_order": "none"}, "notes_on_the_results": {"notes": ["The band edges are HSE06's, by our DFT code, 8.4 eV apart. Aligned by the mean electrostatic potential, HSE06's valence-band top lies 0.98 eV below r²SCAN's, and its conduction-band bottom 0.27 eV above r²SCAN's, whose gap is 7.11 eV with the supercell's settings. Unless it is said below, a deep level stays put while those edges move, so its depth changes by that edge's shift.", "The defect's levels aren't settled, since at a charge of +1 and 0 a run didn't finish or didn't settle.", "The study goes on without counting those runs of the defect, so none of the numbers below is settled. That leaves no calculated state at a charge of +1, though one there may be stable. It may lie far lower, so any formation energy below may be far too high, and any charge beyond those that were calculated is a guess. As the Fermi level rises through the gap, the defect's charge goes from 0 to −1. (0/−1) lies 2.77 eV above the valence-band top and 5.58 eV below the conduction-band bottom: its hole traps itself on a single O (one with 2 H and 3 K neighbours). That comes from the closed shell's own orbital, counted from the band edge, which avoids the self-interaction that spreads such a carrier. This level moves with that edge, so HSE06's shift is no part of its depth.", "At a charge of −1, its 10 nearest F (at first 2.68 to 3.18 Å away) move by up to 0.2 Å outwards, its 2 nearest O (at first 2.80 to 3.25 Å away) move about 0.1 Å outwards, and its 2 nearest H (at first 3.02 Å away) move about 0.1 Å inwards. At a charge of 0 the defect has the trapped hole. 94% of its orbital is on one O. The O's 2 bonds to H, of 0.97 Å, lengthen by 0.10 Å, and its 3 bonds to K, of 2.65 to 3.26 Å, lengthen by between 0.13 and 0.40 Å.", "Formation energy, not settled: 0.14 eV with the Fermi level in mid-gap (1.54 eV at the valence-band top and −4.04 eV at the conduction-band bottom), under the conditions of growth that favour the defect most, with a chemical potential, counted from the element at 0 K, of −3.74 eV for K, in equilibrium with O₂ gas at 1000 K and 1 bar, solid K₂AlF₅ (structure by analogy), solid KAlF₄ from the Materials Project and solid (H₃O)₂KAlF₆ from the Materials Project. Under the conditions that favour it least, it costs 0.98 eV more. Where the energy is below zero, the defect would form until it had moved the Fermi level.", "At a charge of 0 the defect can capture an electron from the conduction-band bottom, which frees 5.58 eV. Its luminescence isn't settled, since its levels aren't, so these numbers are only for information. The atoms then move, by 5.0 amu^½ Å in mass-weighted distance, and give 1.94 eV to phonons, so the emission peaks at 3.64 eV. Of that relaxation, 0.62 eV is the correction for the cell's size, mostly for the ions' polarisation beyond it. The motion and its forces are only those within the cell. By the forces that set off that motion, the phonons' mean energy is 199 meV, and so the Huang–Rhys factor is 9.8. That makes the band 1.46 eV wide at half its height in the cold, and 1.46 eV at 300 K. The two states' parabolas cross 1.7 eV up, which is the classical barrier to capture without light. Any error in HSE06's gap passes into these energies.", "At a charge of +1 and 0 at least one starting structure didn't settle, or rearranged the whole cell, and is left out."], "on_the_method": {"known_error": "This sort of defect wasn't checked systematically, but donors' levels deeper than 0.1 eV were 0.4 eV from measured ones on average, and anion vacancies' 0.6 eV; formation energies were 0.5 eV off for Schottky and Frenkel pairs, nearly all in halides, and a like calculation of neutral oxygen vacancies was 0.8 eV off."}}, "run_times": {"this_property": ["Our DFT code, r²SCAN single point (22 atoms, 36 k-points): 26 s on 4 vCPUs (Intel Xeon).", "Our DFT code, HSE06 single point (22 atoms, 3×3×3 k-mesh): 17 s on 16 vCPUs (AMD EPYC).", "Our DFT code, r²SCAN single point with band energies (22 atoms, 64 k-points, bands at 4 k-points): 22 s on 4 vCPUs (Intel Xeon).", "Our DFT code, r²SCAN DFPT Γ-point phonons, permittivity and Born charges with their ground state (22 atoms, 36 k-points, further k-points of its own for the field's response): 30 s on 16 vCPUs (AMD EPYC).", "pydefect, finite-size charge corrections, 12 runs: 2 to 4 s each on 4 vCPUs, summing to 33 s.", "Its runs, timed or not, include those on the perfect crystal, and any on an element, but not those behind its hull of competing phases."]}}